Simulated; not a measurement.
{"material": "amorphous In₁₄Se₈₆", "family": "infrared chalcogenide glasses", "design": {"base": "Se", "second": "In", "second_percent": 14, "third": null, "third_percent": 0, "fourth": null, "fourth_percent": 0}, "nominal_atomic_percent": {"In": 14.0, "Se": 86.0}, "method": "One cell of this glass, which learned potentials quenched from the melt and DFT then relaxed. One cell's values scatter about the glass's. The melts were cooled under a load, which was chosen to bring six trial glasses near their measured densities. So fast a quench leaves more disorder than a real glass has, and the composition may really crystallise or unmix. VASP then calculated the cells in r²SCAN+rVV10 at one k-point, without spin. A cell counts as relaxed if no force is over 0.15 eV/Å. A learned potential proposes how the ions follow a strain or a field, and directions in which it slides are pinned. That can leave one cell's modulus a fifth too high. The moduli are Voigt's averages, an upper bound. Neighbours are counted within 0.4 Å of the sum of their covalent radii but not across four-membered rings, and their means are over the atoms. The mean bond length averages each kind of bond's median. The formation energy is from the elements' crystals and molecules, whose runs had their own cutoff and k-meshes, with no correction. The electrons' responses are plain r²SCAN's. The spectrum is of independent electrons on a finer mesh, with the empty bands raised by HSE06's shift. Tauc's line is fitted where α is 100,000 to 400,000 per cm. The index is at 1550 nm, from that spectrum alone. The index leaves out the defects' absorption, below the Tauc gap or under 0.25 eV in r²SCAN. A nearly gapless cell's index can be a fifth from the others'.", "check_against_measurements": {"summary": "Against measurements on chalcogenide films and glasses, this method's mean error, and its root-mean-square error in a change, were: density 3% low and 4% (32 cases, and 1 with no value); Young's modulus 14% low and 20% (32 cases); index 7% high and 11% (18 cases); dielectric constant κ 4% high and 24% (8 cases, and 2 with no value); Tauc gap 22% low and 29% (27 cases). Over amorphous materials of all sorts, they were 1% high and 2% for 50 bond lengths, and 1% high and 13% for 53 coordination numbers. Between like materials the Tauc gap did no better than predicting no change. There were too few cases to judge dielectric constant κ. No formation energy or thermal conductivity was compared.", "properties": {"density": {"bar": "met", "least_change_taken_as_resolved": "10%"}, "Young's modulus": {"bar": "missed, with an error in a change of 20%, against a bar of 13% and 44% for predicting no change", "least_change_taken_as_resolved": "22%"}, "refractive index": {"bar": "missed, with an error in a change of 11%, against a bar of 3.5% and 22% for predicting no change", "least_change_taken_as_resolved": "13%"}, "mean bond length": {"bar": "missed, with an error in a change of 2.7% among films, against a bar of 2% and 22% for predicting no change", "least_change_taken_as_resolved": "4%"}, "mean coordination number": {"bar": "missed, with an error in a change of 13% (15% among films), against a bar of 10% and 69% for predicting no change", "least_change_taken_as_resolved": "17%"}}, "failed": {"Tauc gap, between like materials": "an error in a change of 29%, against a bar of 9% and 24% for predicting no change"}}, "atoms_in_the_cell": {"In": 14, "Se": 86}, "density_g_per_cm3": 4.651, "youngs_modulus_gpa": 16.706, "mean_coordination": 2.58, "mean_bond_length_angstrom": 2.521, "formation_energy_ev_per_atom": -0.113, "bulk_modulus_gpa": 11.777, "shear_modulus_gpa": 6.611, "failures": [], "structure_from_the_learned_potential": {"cubic_cell_side_angstrom": 14.255, "positions_angstrom": {"In": [[9.512, 13.692, 9.642], [12.511, 1.687, 9.802], [9.944, 2.481, 7.4], [9.447, 3.006, 11.143], [9.021, 8.497, 12.996], [8.052, 3.463, 4.244], [11.209, 1.601, 3.626], [7.717, 14.22, 13.56], [6.068, 5.706, 11.846], [9.701, 3.062, 0.67], [5.024, 5.082, 2.55], [7.754, 11.163, 11.013], [7.34, 4.645, 8.469], [5.962, 7.679, 5.173]], "Se": [[3.767, 9.858, 0.793], [6.376, 7.244, 1.5], [10.736, 0.74, 1.245], [3.553, 12.667, 10.454], [11.225, 4.202, 13.028], [9.115, 1.226, 5.205], [2.876, 12.594, 5.24], [3.594, 8.541, 10.321], [9.071, 8.775, 5.679], [12.513, 9.05, 5.896], [0.96, 11.39, 4.585], [2.43, 7.567, 3.981], [7.596, 10.707, 13.712], [1.537, 3.37, 1.701], [1.197, 9.352, 8.319], [13.873, 6.038, 2.984], [4.707, 7.581, 8.527], [11.383, 0.18, 7.938], [4.605, 12.385, 12.523], [2.622, 5.052, 12.626], [5.947, 12.9, 8.03], [12.591, 13.732, 4.732], [10.715, 0.688, 11.618], [5.171, 8.268, 12.181], [4.858, 5.279, 9.131], [7.86, 2.109, 9.081], [7.947, 7.852, 3.463], [6.556, 11.047, 5.045], [4.85, 5.378, 5.136], [2.975, 1.556, 1.359], [8.416, 5.5, 10.729], [5.409, 1.907, 6.417], [0.312, 1.875, 7.88], [10.162, 4.234, 2.918], [14.199, 4.111, 7.513], [5.832, 13.863, 5.895], [2.445, 0.487, 10.71], [3.134, 8.022, 13.758], [7.741, 6.283, 14.068], [13.925, 7.582, 8.798], [0.823, 11.866, 2.339], [1.525, 7.032, 6.087], [8.096, 11.954, 8.138], [12.66, 12.496, 12.958], [13.672, 10.38, 12.881], [5.648, 13.771, 0.848], [7.63, 11.557, 3.018], [8.752, 4.886, 6.329], [7.735, 2.578, 13.27], [3.841, 2.108, 9.78], [1.206, 11.081, 11.525], [3.852, 1.495, 3.556], [13.487, 2.885, 4.14], [11.252, 3.948, 9.152], [1.858, 5.073, 10.232], [4.584, 3.771, 12.657], [12.456, 4.161, 5.779], [2.847, 11.749, 14.021], [14.208, 2.643, 11.56], [0.085, 6.545, 10.818], [12.734, 5.958, 0.98], [6.418, 2.951, 2.363], [0.583, 8.204, 2.735], [10.908, 10.197, 8.865], [7.414, 8.228, 7.3], [6.987, 13.801, 2.761], [4.583, 9.813, 4.612], [13.498, 13.711, 2.083], [7.072, 13.647, 11.095], [12.855, 2.461, 13.42], [10.948, 7.298, 5.859], [10.464, 11.315, 10.877], [3.29, 1.78, 7.446], [0.283, 11.239, 9.342], [2.098, 0.551, 4.821], [10.775, 7.097, 1.664], [9.247, 12.268, 0.15], [2.779, 5.312, 1.214], [7.424, 8.656, 10.691], [2.065, 4.72, 6.328], [11.21, 7.828, 11.612], [10.86, 12.157, 4.588], [11.916, 10.207, 3.906], [10.825, 9.164, 0.63], [10.399, 7.933, 9.475], [0.005, 13.818, 14.011]]}}, "structure_relaxed_by_dft": {"cubic_cell_side_angstrom": 14.421, "positions_angstrom": {"In": [[9.42, 14.023, 9.543], [12.667, 1.554, 9.826], [10.154, 2.594, 7.361], [9.65, 3.057, 11.211], [9.218, 8.8, 13.378], [8.096, 3.626, 4.259], [11.18, 1.859, 3.539], [7.687, 0.053, 13.597], [6.32, 5.728, 11.977], [9.832, 3.179, 0.553], [5.23, 5.309, 2.527], [7.902, 11.415, 11.095], [7.51, 4.735, 8.518], [6.15, 7.797, 5.172]], "Se": [[4.072, 9.925, 0.838], [6.622, 7.471, 1.537], [10.766, 0.823, 1.225], [3.618, 12.246, 10.567], [11.404, 4.254, 13.056], [9.182, 1.346, 5.19], [2.96, 12.877, 5.107], [3.76, 8.475, 10.449], [9.273, 8.952, 5.79], [12.695, 9.307, 6.178], [1.028, 11.568, 4.76], [2.438, 7.322, 4.249], [7.617, 10.932, 13.786], [1.512, 3.935, 1.744], [0.852, 9.099, 8.86], [13.984, 6.204, 2.905], [4.751, 7.563, 8.582], [11.442, 0.175, 7.843], [4.531, 12.489, 12.729], [2.738, 5.109, 12.664], [5.915, 12.916, 7.956], [12.62, 13.842, 4.705], [10.766, 0.646, 11.567], [5.532, 8.349, 12.095], [5.013, 5.277, 9.225], [8.063, 2.175, 9.106], [8.198, 7.915, 3.506], [6.665, 11.198, 4.936], [5.01, 5.5, 5.121], [2.707, 1.962, 1.301], [8.638, 5.584, 10.746], [5.639, 1.87, 6.504], [0.362, 1.744, 7.922], [10.245, 4.376, 2.847], [14.305, 3.951, 7.64], [5.952, 13.981, 5.872], [2.402, 14.276, 10.363], [3.462, 8.037, 14.091], [7.937, 6.486, 14.225], [13.814, 7.242, 9.135], [0.732, 11.825, 2.489], [1.546, 6.988, 6.434], [8.126, 12.083, 8.186], [12.795, 12.867, 13.421], [13.689, 10.687, 13.494], [5.645, 14.168, 0.793], [7.695, 11.86, 2.915], [8.916, 5.013, 6.371], [7.86, 2.69, 13.307], [3.837, 1.622, 9.892], [1.073, 11.065, 11.998], [3.733, 1.661, 3.427], [13.609, 2.738, 4.203], [11.516, 3.911, 9.221], [2.002, 5.053, 10.342], [4.716, 3.868, 12.803], [12.611, 4.131, 5.773], [2.92, 11.781, 14.344], [14.382, 2.332, 11.698], [14.344, 5.97, 11.019], [12.91, 6.354, 0.872], [6.505, 3.105, 2.312], [0.651, 8.307, 3.116], [10.903, 10.433, 9.008], [7.57, 8.39, 7.333], [7.046, 14.108, 2.678], [4.723, 9.882, 4.543], [13.365, 13.426, 2.194], [7.001, 13.855, 11.145], [12.909, 2.387, 13.487], [11.173, 7.519, 6.172], [10.592, 11.642, 10.974], [3.538, 1.823, 7.523], [14.372, 10.978, 9.902], [2.08, 0.646, 4.757], [10.897, 7.328, 1.669], [9.271, 12.531, 0.004], [2.934, 5.843, 1.309], [7.658, 8.796, 10.773], [2.01, 4.702, 6.654], [11.267, 8.087, 11.841], [11.061, 12.161, 4.256], [12.281, 10.161, 4.014], [10.849, 9.55, 0.921], [10.293, 8.22, 9.76], [14.4, 14.158, 0.083]]}}, "run_times": ["melt and quench on a learned NEP in LAMMPS, and an anneal on PET-MAD-S 1.6, 6 runs (100 atoms): 695 to 1,257 s each on 4 vCPUs (AMD EPYC, Intel Xeon).", "r²SCAN+rVV10 relaxation in VASP, 6 runs (100 atoms): 1,038 to 2,284 s each on 16 vCPUs (AMD EPYC, Intel Xeon).", "r²SCAN response to a field in VASP, with no result, 3 runs: 122 to 146 s each on 16 vCPUs (AMD EPYC).", "r²SCAN+rVV10 elastic constants in VASP, 6 runs (100 atoms): 1,051 to 1,747 s each on 16 vCPUs (AMD EPYC, Intel Xeon).", "HSE06 levels in VASP, 4 runs (100 atoms): 247 to 397 s each on 16 vCPUs (AMD EPYC, Intel Xeon).", "r²SCAN optical spectrum in VASP, 4 runs (100 atoms): 399 to 923 s each on 16 vCPUs (AMD EPYC, Intel Xeon).", "r²SCAN response to a field in VASP (100 atoms): 3,296 s on 16 vCPUs (AMD EPYC).", "r²SCAN+rVV10 force constants in VASP (100 atoms): 701 s on 16 vCPUs (AMD EPYC)."]}